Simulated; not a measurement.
{"formula": "NaBaCr2F9", "space_group": "P2_1/c", "property": "Bader charges", "method": {"name": "r²SCAN+U (U = 1 eV on Cr), with Bader's analysis of the density", "program": "our DFT code", "known_error": "In our tests on over 100 crystals, our DFT code's and VASP's mean charges of an element differed by 0.01 e in the median, and by about 0.3 e at most, in perchlorates, where our DFT code's match a calculation with all the electrons."}, "notes": ["A Bader charge is not an oxidation state: in a salt it's usually smaller, and in an alloy it also counts how the atoms share the space.", "Our own script averages the atoms' charges, and gives any maximum of the density on a bond between two like atoms of a non-metal or metalloid to those atoms.", "The remaining notes are on the crystal's structure and ground state.", "In our tests on five chlorides and bromides, the gap in r²SCAN with a U was up to 1.5 eV too narrow. We have tested no fluoride, whose gap may be several eV too narrow.", "r²SCAN+U can choose the wrong magnetic order, or give one to a crystal that really has none."], "caution": "The crystal's structure or ground state is in some doubt; see the notes after the results.", "values": {"mean_charges_e": {"Na": 0.92, "Ba": 1.77, "Cr": 2.05, "F": -0.76}, "mean_basin_volumes_Å3": {"Na": 8.8, "Ba": 23.5, "Cr": 7.4, "F": 13.7}}, "structure": {"cell": {"a": 5.397, "b": 17.342, "c": 8.946, "beta": 125.41}, "sites": [["Na", "4e", 0.0575, 0.0395, 0.307], ["Ba", "4e", 0.1595, 0.7148, 0.9333], ["Cr", "4e", 0.3097, 0.1215, 0.0904], ["Cr", "4e", 0.4939, 0.5795, 0.7285], ["F", "4e", 0.0869, 0.5754, 0.4993], ["F", "4e", 0.1089, 0.0815, 0.558], ["F", "4e", 0.1244, 0.208, 0.9379], ["F", "4e", 0.2835, 0.1649, 0.2733], ["F", "4e", 0.3011, 0.6626, 0.3005], ["F", "4e", 0.3209, 0.0671, 0.9044], ["F", "4e", 0.3294, 0.5806, 0.8634], ["F", "4e", 0.4992, 0.0322, 0.2478], ["F", "4e", 0.4912, 0.1871, 0.7808]], "relaxed_in": "r²SCAN+U (U = 1 eV on Cr)", "starting_structure": "a measured one from the Crystallography Open Database"}, "ground_state": {"method": "r²SCAN+U", "program": "our DFT code", "energy_above_hull_meV_per_atom": 0, "magnetic_order": "antiferromagnetic", "kind_of_order_is_decided_in_this_method": false}, "notes_on_the_results": {"notes": ["The remaining notes are on the crystal's structure and ground state.", "The magnetic order is undecided, since the lowest states are too close to rank with confidence."]}, "run_times": {"this_property": ["Our DFT code, r²SCAN+U single point with Bader charges (52 atoms, 72 k-points, spin-polarised): 3.8 min on 16 vCPUs (AMD EPYC)."]}}